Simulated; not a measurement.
{"formula": "SrRuO3", "space_group": "C222_1", "property": "surface energy and work function", "of": {"face": "(0 0 1)", "terminations": ["SrO, with O at 0.25 Å and Ru at 1.25 Å beneath it as cut", "O, with Ru at 0.99 Å beneath it as cut"]}, "method": {"name": "r²SCAN on a slab", "program": "dft", "known_error": "In our r²SCAN tests on four faces of Fe and Ni, work functions were 0.25 to 1.0 eV too low, and Fe's mean surface energy matched measurement; other magnets' are untested."}, "notes": ["Those differ slightly, which adds to the error of any difference between the runs, and can by itself fail a check.", "The surface stress is rough: in our test on one face of a metal, it went from 0.8 to 1.9 N/m with the mesh and the thickness.", "The moments are sizes, for each element's outermost atoms, however deep those lie. Each is within a sphere whose radius is about 0.4 of its atom's shortest bond, so a change in that bond at the face changes the value by that alone.", "The slab's two sides differ, so its energy and stress are their means, and any pair of numbers is in the order of the terminations.", "The slab is bare and stoichiometric. A learned potential (PET-OMat) chose its cut and starting positions, from which r²SCAN relaxed it, with its middle held. A reconstruction may have been missed, and no other thickness was tried.", "The remaining notes are on the crystal's structure and ground state.", "Without a U, r²SCAN can turn an insulating oxide or halide with moments into a metal.", "r²SCAN can give a metal moments that are too large, or that the real one lacks, and can choose the wrong order."], "caution": "Some of these results are doubtful; see the notes after them.", "structure": {"cell": {"a": 5.597, "b": 9.635, "c": 9.388}, "sites": [["Sr", "4a", 0.0328, 0, 0], ["Sr", "4b", 0, 0.3454, 0.25], ["Ru", "8c", 0.0365, 0.3309, 0.8828], ["O", "4a", 0.5765, 0, 0], ["O", "4b", 0, 0.8308, 0.25], ["O", "8c", 0.1731, 0.2492, 0.4723], ["O", "8c", 0.2368, 0.4104, 0.7231]], "relaxed_in": "r²SCAN", "starting_structure": "a calculated one from the Open Quantum Materials Database", "slab": {"atoms": 40, "thickness_A": 18.8, "surface_cell": {"a": 5.57, "b": 5.57, "gamma": 119.7}}}, "values": {"mean_surface_energy_J_per_m2": 1.57, "work_function_eV": [2.69, 5.47], "mean_tensile_surface_stress_averaged_over_directions_N_per_m": -0.2, "outer_atoms_move_out_from_slab_middle_A": [{"Sr": -0.13, "O": -0.24}, {"O": -0.25}], "moment_within_spheres_of_topmost_atoms_μB": [{"Ru": 1.06}, {"Ru": 0.69}], "their_moment_within_spheres_in_the_crystal_μB": [{"Ru": 0.87}, {"Ru": 0.87}]}, "measured": ["Measured on SrRuO3 (perovskite, Pnma): work function 5.2 eV.", "Measured on SrRuO3 (Pnma): work function 5.3 eV (approximate value).", "Measured on SrRuO3 (Pnma): work function 4.95 eV."], "ground_state": {"method": "r²SCAN", "program": "dft", "energy_above_hull_meV_per_atom": 27, "magnetic_order": "antiferromagnetic"}, "notes_on_the_results": {"notes": ["The slab was started in the crystal's magnetic order, and no other was tried, but the spins of some Ru atoms near a face turned over.", "The cut breaks 18.5 Sr–O (2.48 to 2.88 Å) and 11.1 Ru–O (2.01 to 2.02 Å) bonds per nm², besides 7.4 Sr–O (3.20 Å) contacts, for the two new faces together.", "Another cut of this face gives 1.44 J/m², as the mean of its two sides.", "Another cut of this face gives 1.43 J/m².", "The remaining notes are on the crystal's structure and ground state.", "The crystal lies 27 meV per atom above another structure of this formula, one from the Materials Project in space group Pnma.", "The ground state leaves out spin–orbit coupling, which is strong on Ru, and can change or remove the moments, and with them the order and any gap."]}, "run_times": {"this_property": ["The learned potential PET-OMat, first guess at the structure, which DFT may not use (20 atoms): 8 s on 4 vCPUs (Intel Xeon).", "The learned potential PET-OMat, screening and relaxations of candidate slabs, 3 runs (at most 96 atoms): from 72 s (1 face) to 5.0 min (12 faces) on 16 vCPUs (AMD EPYC), summing to 9.1 min.", "r²SCAN relaxation in a fixed cell, 3 runs (60 atoms, 28 k-points, spin-polarised, cell with vacuum): from 5.3 min (6 steps) to 7.2 min (8 steps) on 16 vCPUs (AMD EPYC), summing to 19 min.", "r²SCAN single point, 8 runs (spin-polarised): from 1.9 min (20 atoms, 700 k-points) to 8.8 min (60 atoms, 60 k-points, cell with vacuum) on 16 vCPUs (AMD EPYC), summing to 41 min.", "r²SCAN single point, 2 runs (80 atoms, 60 k-points, spin-polarised, cell with vacuum): 6.9 to 7.3 min each on 32 vCPUs (AMD EPYC).", "r²SCAN relaxation in a fixed cell, with its SCF unconverged (40 atoms, 49 k-points, spin-polarised, cell with vacuum): 14 min on 16 vCPUs (AMD EPYC).", "r²SCAN relaxation in a fixed cell (40 atoms, 49 k-points, spin-polarised, cell with vacuum, 18 steps): 2.1 h on 32 vCPUs (AMD EPYC).", "r²SCAN relaxation in a fixed cell, 2 runs (80 atoms, 28 k-points, spin-polarised, cell with vacuum): 2.5 h (11 steps) and 3.2 h (17 steps) on 16 vCPUs (AMD EPYC).", "Together these used 186 vCPU-hours.", "These runs were for 6 cuts of its faces together."]}}